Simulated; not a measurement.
{"formula": "PbWO4", "space_group": "I4_1/a", "property": "an insulator's gap by self-consistent GW, with excitons in the screening", "method": {"name": "QSGW with the vertex, starting from the crystal as relaxed in r²SCAN", "program": "VASP 6.6.1; our DFT code", "as_run": ["QSGW with the vertex, by VASP on top of our DFT code's G₀W₀, on the structure that r²SCAN relaxed in our DFT code, without spin–orbit coupling or phonons. Starting from HSE06, the levels and orbitals are iterated in both G and the screening, first plainly and then with the attraction between electrons and holes in the screening."], "by_quantity": ["band gap, least direct gap: QSGW with the vertex"], "in_general": "Quasiparticle self-consistent GW, with a vertex that adds the attraction between electrons and holes to its screening, and so removes most of plain QSGW's excess. A like method missed measured gaps by 0.3 eV on average over 101 crystals (Großmann and colleagues, 2025). Spin–orbit coupling and phonons, which both narrow gaps, are left out. Our DFT code calculates the first step and VASP the further cycles. Our own scripts extrapolate the first step in plane waves and k-points, add the cycles' change, corrected for their coarse mesh, and interpolate onto denser bands.", "caveats": ["The vertex's step is from 16 k-points, with 44 filled bands and 14 empty ones. The numerical error is about ±0.44 eV, its largest part from the vertex's bands and cycles."]}, "notes": ["QSGW with the vertex, by VASP on top of our DFT code's G₀W₀, on the structure that r²SCAN relaxed in our DFT code, without spin–orbit coupling or phonons. Starting from HSE06, the levels and orbitals are iterated in both G and the screening, first plainly and then with the attraction between electrons and holes in the screening.", "The attraction between electrons and holes makes the electrons screen more strongly, and that is what narrows the gap.", "Spin–orbit coupling on Pb and W can narrow the gap by tenths of an eV or more where their p or d states form a band edge, above all a degenerate one."], "structure": {"origin_choice": 2, "cell": {"a": 5.482, "c": 12.029}, "sites": [["Pb", "4a", 0, 0.25, 0.125], ["W", "4b", 0, 0.25, 0.625], ["O", "16f", 0.1412, 0.0182, 0.7073]], "relaxed_in": "r²SCAN", "starting_structure": "a measured one from the Crystallography Open Database"}, "values": {"band_gap_by_QSGW_with_the_vertex_in_eV": 5.56, "least_direct_gap_by_QSGW_with_the_vertex_in_eV": 5.67}, "notes_on_the_results": {"notes": ["Band gap by QSGW with the vertex: 5.56 eV, indirect, from a point near k = (0.33, 0.39, 0) to the zone-boundary point k = (0.5, 0, 0.5). The least direct gap is 5.67 eV, at a point near k = (0.46, 0, 0). Here k is in the reciprocal axes of the conventional cell.", "Between the two edge states HSE06 gives a gap of 4.44 eV, one step of GW from it gives 5.35, QSGW gives 5.79 and QSGW with the vertex gives 5.56."], "on_the_method": {"uncertainty_of_the_calculation": {"band gap": "0.44 eV"}}}, "run_times": {"this_calculation": ["Our DFT code, G₀W₀@HSE06 quasiparticle energies with their ground state (12 atoms, 16 k-points, 462 bands, 100 eV screening cutoff): 13 min on 4 vCPUs (Intel Xeon).", "Our DFT code, G₀W₀@HSE06 quasiparticle energies with their ground state (12 atoms, 32 k-points, 462 bands, 100 eV screening cutoff): 3.2 min on 16 vCPUs (Intel Xeon).", "Our DFT code, G₀W₀@r²SCAN quasiparticle energies with their ground state, 3 runs (12 atoms, 4 k-points): from 30 s (462 bands, 100 eV screening cutoff) to 2.8 min (944 bands, 165 eV screening cutoff) on 4 vCPUs (Intel Xeon), summing to 4.5 min.", "Our DFT code, G₀W₀@r²SCAN quasiparticle energies with their ground state (12 atoms, 4 k-points, 1,794 bands, 260 eV screening cutoff): 3.8 min on 16 vCPUs (AMD EPYC).", "Our DFT code, r²SCAN single point with band energies, 2 runs (12 atoms, 75 k-points): 4 s (bands at 2 k-points) and 9 s (bands at 5 k-points) on 4 vCPUs."]}}